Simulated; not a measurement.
{"material": "amorphous SiO₂/largely crystalline HfO₂ with an oxide layer of In", "family": "dipole layers between amorphous silica and largely crystalline hafnia", "design": {"dopant": "In", "codopant": null, "share": 50}, "added_cations_1e14_per_cm2": {"In": 7.26}, "method": "Learned potentials made this structure. NEP89 quenched the two films, and PET-MAD relaxed them, and then, with every mass set to 25 u, melted the middle of the stack at 5000 K, held it at 3200 K for 4.5 ps, cooled it to 1400 K in 9 ps and then to 100 K, and relaxed it. r²SCAN at 500 eV (PAW, Γ point, dipole correction) then relaxed it for up to 12 steps, towards 0.12 eV/Å. Atoms tagged 0 stayed where the potentials put them, and those tagged 2 moved as one body. The undoped stacks' and crystalline oxides' values were calculated beforehand in the DFT code, with the same PAW files. A threshold shift is the vacuum step of a blank, which is the same stack with a layer of HfO₂, less this stack's.", "check_against_measurements": "This method missed its check: for six elements, differences between mean shifts were 0.32 V off, where 0.25 was allowed and predicting no change gives 0.44. That supports a large change's direction, and not its size. The other quantities are unchecked. No measured shift was compared for In.", "limits": "There is no silicon channel, gate metal or fixed charge, and the layer was put at the interface by hand. The potentials have no explicit long-range electrostatics. PET-MAD's energies favour large dipoles more than r²SCAN's do, so it probably exaggerates differences between layers. The slab's free faces can set its gap. The melt's height is fixed by an assumed volume for each oxide, which the added thickness mostly repeats.", "note": "This is one small glass. Its step scatters from glass to glass by 0.6 to 1.2 V, depending on the layer, so only the mean of many is a prediction. A state's shares are as the DFT code divides it among the atoms, and another division would give other shares.", "zero_of_the_shifts": "The blank only adds HfO₂ to HfO₂, which should shift nothing, yet its vacuum step lies 0.26 ± 0.05 V from that of the stack with no layer, for an unknown cause. So the zero of these shifts is unsure by about that much, and those from the blank were mostly more negative than the measured ones. This layer's mean shift is negative from the blank and positive from the stack with no layer, so the calculation doesn't show which way it moves a threshold.", "threshold_shift_of_all_cells_V": {"mean": -0.026, "standard_error": 0.066, "cells": 124, "mean_from_the_stack_with_no_layer": 0.25}, "r2SCAN": {"vacuum_step_hafnia_less_silica_eV": -0.492, "slab_gap_eV": 2.033, "highest_filled_state_shares": {"O": 0.96, "Si": 0.0, "Hf": 0.04, "In": 0.0}, "lowest_empty_state_shares": {"O": 0.55, "Si": 0.04, "Hf": 0.02, "In": 0.39}, "threshold_shift_V": -0.055, "largest_force_left_eV_per_angstrom": 0.592, "dopants": {"In": {"effective_coordination_number": 4.21, "oxygen_bond_angstrom": 2.102, "share_of_its_oxygens_on_Si": 0.54, "share_of_its_oxygens_on_Hf": 0.42}}, "Si_O_Si_bridges": 40, "oxygens_on_one_Si": 16, "O_O_bonds": 0}, "structure_from_the_learned_potentials": {"cell_angstrom": [10.5, 10.5, 29.0], "elements": "O O Si Si O O O O O Si O O O Si Si Si O O Si O Si O O Si O Si O Si O O O O O O O Si Si O Si O Si Si Si O O O Si Si O Si O O O O Si O O Si O O O O O O Si O O O O O Si O Hf O O O O Hf Hf Hf O O O O O Hf O Hf O Hf O O O O Hf Hf O O Hf O O O Hf Hf Hf O O O O Hf O O Hf O O Hf Hf O O O O O O O O Hf O Hf O O O O Hf O O O Hf Hf O Hf O O Hf O O O O O O O O O In In In In In In O In O O O In", "tags": "01011100010100111110101100111011011000000010000101000001101110110101001122121222111121212111222212121112122211222112112212211112111212212221121211111111111111111111", "positions_angstrom": [[4.548, 9.423, 6.209], [9.952, 3.627, 9.159], [1.286, 8.733, 8.818], [0.722, 2.692, 9.607], [5.746, 0.739, 12.353], [6.184, 1.13, 9.75], [8.358, 1.677, 8.38], [8.595, 7.397, 7.673], [8.01, 4.345, 7.485], [4.7, 5.575, 10.056], [7.079, 8.586, 5.72], [0.369, 2.066, 11.026], [4.397, 6.359, 8.596], [4.321, 5.8, 7.1], [6.559, 7.934, 14.466], [5.111, 0.596, 10.871], [9.026, 8.825, 9.784], [6.23, 7.767, 12.908], [9.762, 6.321, 11.612], [0.946, 1.65, 8.362], [9.382, 7.404, 9.05], [2.76, 8.645, 8.131], [4.633, 9.573, 10.685], [1.786, 3.969, 14.56], [8.089, 6.135, 5.494], [7.242, 4.876, 6.14], [9.462, 10.447, 11.809], [3.598, 2.792, 9.663], [3.848, 1.663, 10.787], [6.336, 0.711, 5.238], [3.471, 5.979, 11.088], [0.783, 5.721, 11.804], [6.229, 2.314, 7.277], [5.22, 8.71, 14.994], [2.132, 3.478, 9.779], [0.662, 1.818, 6.751], [0.393, 9.435, 6.144], [3.767, 2.085, 8.212], [6.037, 2.273, 5.679], [2.039, 2.406, 6.175], [8.977, 3.139, 7.949], [6.831, 1.205, 8.278], [6.553, 5.273, 16.291], [0.237, 0.528, 5.845], [6.647, 10.227, 7.657], [4.456, 2.57, 5.539], [3.451, 2.866, 6.794], [10.06, 9.202, 10.977], [1.895, 8.942, 5.702], [2.357, 5.878, 12.302], [9.952, 2.892, 6.666], [6.951, 3.549, 5.168], [3.434, 4.455, 7.076], [9.718, 8.455, 5.55], [8.378, 7.651, 6.086], [2.564, 3.76, 16.014], [2.662, 7.3, 13.074], [3.227, 8.516, 6.557], [2.927, 7.773, 16.456], [4.665, 3.984, 9.785], [8.323, 9.431, 17.989], [3.613, 6.975, 6.23], [6.271, 4.397, 13.107], [6.163, 5.769, 10.781], [6.135, 9.835, 6.159], [9.111, 6.217, 10.108], [0.512, 7.299, 8.995], [9.995, 7.918, 12.016], [0.296, 9.447, 7.757], [5.799, 5.492, 6.534], [7.133, 4.861, 11.813], [1.054, 9.421, 10.3], [1.442, 0.182, 22.302], [5.277, 8.936, 21.823], [0.827, 1.911, 17.867], [0.074, 0.186, 23.775], [0.927, 9.067, 17.847], [9.279, 1.932, 23.403], [1.441, 7.182, 22.301], [9.279, 8.931, 23.405], [6.511, 2.527, 17.878], [7.878, 8.845, 14.854], [6.271, 10.444, 20.019], [3.343, 1.928, 18.018], [5.322, 7.185, 23.781], [5.0, 8.762, 19.821], [8.134, 0.182, 23.831], [2.093, 3.659, 17.982], [2.554, 1.932, 22.019], [10.495, 5.357, 19.741], [5.874, 8.586, 17.97], [9.239, 3.691, 20.325], [0.074, 7.185, 23.776], [8.134, 3.683, 23.83], [4.026, 8.931, 23.406], [6.69, 7.182, 22.307], [1.104, 7.071, 20.122], [0.026, 5.438, 21.818], [5.157, 5.396, 19.638], [7.802, 1.933, 22.019], [2.794, 10.48, 16.145], [8.67, 5.987, 19.238], [7.994, 3.744, 18.702], [1.441, 3.682, 22.302], [2.152, 7.493, 18.433], [8.133, 7.182, 23.832], [5.322, 0.184, 23.78], [7.803, 5.433, 22.018], [6.442, 7.254, 20.122], [7.034, 0.51, 18.323], [7.804, 8.932, 22.019], [5.322, 3.684, 23.782], [4.026, 5.432, 23.408], [6.544, 4.023, 20.095], [1.407, 2.464, 14.084], [4.027, 1.931, 23.408], [1.99, 0.341, 18.182], [10.077, 4.025, 18.055], [0.027, 8.937, 21.819], [5.276, 5.437, 21.824], [0.134, 9.52, 14.824], [0.074, 3.684, 23.774], [2.881, 3.683, 23.83], [7.96, 4.477, 16.557], [8.23, 1.674, 13.594], [10.4, 2.101, 19.735], [8.627, 1.672, 18.839], [6.691, 0.181, 22.308], [9.104, 7.078, 16.905], [1.349, 3.674, 20.025], [3.466, 9.434, 18.664], [2.882, 0.182, 23.83], [4.824, 2.537, 16.782], [0.026, 1.937, 21.817], [2.555, 8.933, 22.015], [1.242, 0.5, 20.056], [9.278, 5.432, 23.404], [6.69, 3.683, 22.307], [5.275, 1.938, 21.824], [4.418, 9.305, 16.65], [3.921, 4.35, 18.552], [2.881, 7.182, 23.829], [7.645, 7.439, 18.357], [2.554, 5.433, 22.017], [8.526, 5.616, 12.41], [2.971, 9.842, 13.392], [1.363, 5.704, 17.946], [6.725, 6.567, 15.349], [6.316, 5.858, 17.862], [7.616, 3.476, 11.088], [2.663, 4.665, 13.345], [0.528, 4.974, 14.775], [8.886, 10.206, 13.746], [9.765, 8.981, 16.581], [4.391, 8.606, 12.445], [2.02, 8.538, 14.695], [9.918, 5.248, 16.389], [9.01, 2.152, 11.694], [4.701, 1.968, 14.827], [2.884, 1.135, 14.292], [3.853, 7.049, 19.543], [5.533, 0.498, 16.931], [5.391, 4.276, 15.948], [6.196, 2.413, 13.427]]}, "structure_after_r2SCAN": {"cell_angstrom": [10.5, 10.5, 29.0], "elements": "O O Si Si O O O O O Si O O O Si Si Si O O Si O Si O O Si O Si O Si O O O O O O O Si Si O Si O Si Si Si O O O Si Si O Si O O O O Si O O Si O O O O O O Si O O O O O Si O Hf O O O O Hf Hf Hf O O O O O Hf O Hf O Hf O O O O Hf Hf O O Hf O O O Hf Hf Hf O O O O Hf O O Hf O O Hf Hf O O O O O O O O Hf O Hf O O O O Hf O O O Hf Hf O Hf O O Hf O O O O O O O O O In In In In In In O In O O O In", "tags": "01011100010100111110101100111011011000000010000101000001101110110101001122121222111121212111222212121112122211222112112212211112111212212221121211111111111111111111", "positions_angstrom": [[4.548, 9.423, 6.209], [9.959, 3.626, 9.155], [1.286, 8.733, 8.818], [0.695, 2.667, 9.621], [5.878, 0.684, 12.288], [6.168, 1.16, 9.732], [8.358, 1.677, 8.38], [8.595, 7.397, 7.673], [8.01, 4.345, 7.485], [4.65, 5.599, 10.058], [7.079, 8.586, 5.72], [0.389, 1.973, 11.015], [4.397, 6.359, 8.596], [4.321, 5.8, 7.1], [5.75, 8.206, 14.18], [5.12, 0.616, 10.837], [9.024, 8.889, 9.751], [5.599, 7.914, 12.625], [9.59, 6.444, 11.591], [0.946, 1.65, 8.362], [9.374, 7.458, 9.043], [2.76, 8.645, 8.131], [4.46, 9.704, 10.582], [1.15, 4.257, 14.282], [8.089, 6.135, 5.494], [7.242, 4.876, 6.14], [9.292, 10.572, 11.723], [3.594, 2.809, 9.664], [3.929, 1.762, 10.866], [6.336, 0.711, 5.238], [3.349, 5.979, 11.024], [0.544, 5.693, 11.607], [6.229, 2.314, 7.277], [4.354, 9.029, 14.486], [2.117, 3.45, 9.804], [0.662, 1.818, 6.751], [0.393, 9.435, 6.144], [3.767, 2.085, 8.212], [6.037, 2.273, 5.679], [2.039, 2.406, 6.175], [8.977, 3.139, 7.949], [6.831, 1.205, 8.278], [5.668, 5.484, 15.894], [0.237, 0.528, 5.845], [6.647, 10.227, 7.657], [4.456, 2.57, 5.539], [3.451, 2.866, 6.794], [10.009, 9.35, 10.955], [1.895, 8.942, 5.702], [2.104, 5.928, 12.102], [9.952, 2.892, 6.666], [6.951, 3.549, 5.168], [3.434, 4.455, 7.076], [9.718, 8.455, 5.55], [8.378, 7.651, 6.086], [1.861, 3.832, 15.683], [2.189, 7.417, 12.792], [3.227, 8.516, 6.557], [1.96, 8.209, 15.94], [4.643, 4.012, 9.774], [7.393, 9.756, 17.522], [3.613, 6.975, 6.23], [6.077, 4.517, 13.047], [6.116, 5.801, 10.745], [6.135, 9.835, 6.159], [8.965, 6.322, 10.096], [0.512, 7.299, 8.995], [9.99, 8.023, 11.993], [0.296, 9.447, 7.757], [5.799, 5.492, 6.534], [7.074, 4.982, 11.848], [1.028, 9.464, 10.28], [0.508, 0.598, 21.859], [4.343, 9.352, 21.38], [-0.028, 2.335, 17.461], [-0.86, 0.602, 23.332], [0.06, 9.512, 17.432], [8.345, 2.347, 22.96], [0.507, 7.598, 21.858], [8.345, 9.346, 22.962], [5.561, 2.869, 17.427], [7.01, 9.16, 14.604], [5.357, 10.826, 19.534], [2.535, 2.332, 17.758], [4.388, 7.601, 23.338], [4.113, 9.147, 19.357], [7.2, 0.597, 23.388], [1.258, 4.053, 17.67], [1.62, 2.348, 21.576], [9.534, 5.77, 19.298], [4.903, 8.834, 17.454], [8.293, 4.096, 19.892], [-0.859, 7.601, 23.333], [7.2, 4.098, 23.387], [3.092, 9.346, 22.963], [5.757, 7.598, 21.864], [0.18, 7.474, 19.65], [-0.907, 5.854, 21.375], [4.271, 5.812, 19.261], [6.868, 2.348, 21.576], [2.075, 11.102, 15.735], [7.731, 6.416, 18.818], [7.025, 4.135, 18.273], [0.508, 4.098, 21.859], [1.243, 7.882, 18.008], [7.199, 7.597, 23.389], [4.388, 0.6, 23.337], [6.869, 5.849, 21.575], [5.534, 7.654, 19.644], [6.169, 0.898, 17.873], [6.871, 9.347, 21.576], [4.389, 4.1, 23.338], [3.092, 5.847, 22.964], [5.609, 4.375, 19.694], [0.561, 2.829, 13.681], [3.093, 2.347, 22.965], [1.143, 0.779, 17.796], [9.132, 4.415, 17.659], [-0.906, 9.352, 21.376], [4.342, 5.853, 21.381], [-0.761, 9.713, 14.402], [-0.86, 4.099, 23.331], [1.948, 4.099, 23.387], [7.108, 4.748, 16.076], [7.932, 1.868, 13.65], [9.478, 2.52, 19.298], [7.725, 2.061, 18.393], [5.757, 0.597, 21.865], [8.278, 7.388, 16.459], [0.417, 4.09, 19.608], [2.591, 9.809, 18.165], [1.948, 0.598, 23.387], [3.892, 2.723, 16.282], [-0.907, 2.353, 21.374], [1.621, 9.348, 21.572], [0.339, 0.916, 19.629], [8.344, 5.848, 22.961], [5.756, 4.098, 21.864], [4.342, 2.353, 21.38], [3.486, 9.65, 16.16], [2.968, 4.829, 18.254], [1.947, 7.598, 23.386], [6.706, 7.763, 17.798], [1.62, 5.848, 21.574], [8.314, 5.945, 12.48], [2.117, 10.043, 12.975], [0.467, 6.077, 17.472], [5.801, 6.919, 15.168], [5.472, 6.008, 17.489], [7.854, 3.66, 11.311], [2.291, 4.775, 13.223], [-0.005, 5.368, 14.491], [7.878, 10.318, 13.178], [8.908, 9.318, 16.172], [3.717, 8.806, 12.259], [1.006, 8.651, 14.09], [9.071, 5.554, 15.932], [9.306, 2.494, 12.205], [4.013, 2.186, 14.231], [2.134, 1.416, 13.732], [2.927, 7.462, 19.125], [4.73, 0.783, 16.434], [4.495, 4.514, 15.511], [5.889, 2.533, 13.309]]}, "run_times": ["melt and quench of 2 cells with the learned potential PET-MAD, 64 runs (164 atoms): 2,241 to 4,167 s each on 4 vCPUs (AMD EPYC, Intel Xeon).", "r²SCAN relaxation, 127 runs (164 atoms): 98 to 1,196 s each on 16 vCPUs (AMD EPYC, Intel Xeon).", "HSE06 single point, 4 runs (164 atoms): 420 to 508 s each on 16 vCPUs (AMD EPYC)."]}